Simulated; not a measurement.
{"formula": "LiSrHoSe3", "space_group": "C2/m", "property": "electric field gradients and quadrupole couplings", "method": {"name": "r²SCAN+rVV10", "program": "our DFT code", "known_error": "In our tests on 74 crystals, 83 quadrupole couplings of various elements lay typically 10% from the measured ones, and within 25% four times in five, though small ones can be far off."}, "notes": ["The gradients are for atoms at rest. Vzz is the tensor's principal value of largest size. A coupling is the size of eQVzz/h, for the isotope's tabulated quadrupole moment Q (Stone, IAEA, INDC(NDS)-0833, 2021). A site's number counts its element's sites in the structure's order.", "Any hyperfine field from the 4f moments of Ho is left out.", "The remaining notes are on the crystal's structure and ground state.", "Ho is calculated as trivalent, with its 4f electrons held in the core, so their moment and levels are left out. Its PAW file is pslibrary's, regenerated with an added f projector that was set by agreement with VASP.", "The gap in r²SCAN+rVV10 is typically 20 to 30% too narrow, by our tests."], "caution": "Some of these results are doubtful; see the notes after them.", "values": {"sites": {"Li": {"Vzz_1e21_V_per_m2": -0.11, "asymmetry": 0.36, "Vzz_axis": "along c (towards a neighbouring Se)", "isotope": "7Li", "quadrupole_coupling_size_MHz": 0.106, "highest_NQR_line_MHz": 0.054}, "Sr": {"Vzz_1e21_V_per_m2": 3.07, "asymmetry": 0.03, "isotope": "87Sr", "quadrupole_coupling_size_MHz": 22.6, "highest_NQR_line_MHz": 3.77}, "Ho": {"Vzz_1e21_V_per_m2": null}, "Se1": {"Vzz_1e21_V_per_m2": 2.45, "asymmetry": 0.86}, "Se2": {"Vzz_1e21_V_per_m2": 2.1, "asymmetry": 0.68}, "Se3": {"Vzz_1e21_V_per_m2": -1.67, "asymmetry": 0.3}, "Se4": {"Vzz_1e21_V_per_m2": -1.54, "asymmetry": 0.37}}}, "structure": {"cell": {"a": 17.557, "b": 4.092, "c": 8.598, "beta": 104.15}, "sites": [["Li", "4i", 0.0047, 0, 0.7015], ["Sr", "4i", 0.3658, 0, 0.9342], ["Ho", "4i", 0.3342, 0, 0.4131], ["Se", "2a", 0, 0, 0], ["Se", "2d", 0, 0.5, 0.5], ["Se", "4i", 0.1677, 0, 0.3581], ["Se", "4i", 0.1756, 0, 0.8155]], "relaxed_in": "r²SCAN+rVV10", "starting_structure": "a calculated one from the Open Quantum Materials Database"}, "ground_state": {"method": "r²SCAN+rVV10", "program": "our DFT code", "energy_above_hull_meV_per_atom": 14, "magnetic_order_without_4f_moments": "none"}, "notes_on_the_results": {"notes": ["In 10²¹ V/m², Vzz comes out as −1.37 (asymmetry 0.42) at Ho. That isn't given as a value, since the 4f electrons are frozen as a round shell, which leaves out their own gradient.", "Where the asymmetry is near 1, Vzz's sign and axis say little."]}, "run_times": {"this_property": ["Our DFT code, r²SCAN+rVV10 single point with electric field gradients (12 atoms, 162 k-points): 11 s on 16 vCPUs (Intel Xeon)."]}}